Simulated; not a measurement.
{"formula": "TiSnS3", "space_group": "Pnma", "property": "refractive index and optical absorption", "method": {"name": "r²SCAN+rVV10 by independent particles, moved to HSE06's gap, without excitons, local fields, phonons or spin–orbit coupling", "program": "dft", "known_error": "In our tests on 54 crystals with direct gaps over 1.2 eV, it missed the refractive index measured below the gap by 3% on average, while Abbe numbers were about a quarter too high, and absorption near the edge was often only half the measured."}, "notes": ["Local fields would lower the index and the absorption most for light polarised perpendicular to its chains.", "Coordinates of k are in the reciprocal axes of the conventional cell."], "caution": "The crystal's structure or ground state is in some doubt; see the notes after the results.", "structure": {"cell": {"a": 8.971, "b": 3.563, "c": 13.435}, "sites": [["Ti", "4c", 0.1566, 0.25, 0.0477], ["Sn", "4c", 0.0454, 0.25, 0.6714], ["S", "4c", 0.0139, 0.25, 0.8946], ["S", "4c", 0.1795, 0.25, 0.4915], ["S", "4c", 0.2581, 0.25, 0.2146]], "relaxed_in": "r²SCAN+rVV10", "starting_structure": "a calculated one from the Alexandria database"}, "values": {"refractive_index_at_long_wavelengths": 3.53, "electronic_permittivity": 12.4, "refractive_index_at_589_nm": 4.09, "refractive_index_at_589_nm_by_polarisation": {"along a": 4.15, "along b": 4.22, "along c": 3.92}, "birefringence_at_long_wavelengths": 0.125, "birefringence_at_589_nm": 0.293, "abbe_number": null, "onset_of_direct_absorption_at_1_per_μm_eV": 1.03, "onset_above_band_gap_eV": 0.21, "onset_of_direct_absorption_at_10_per_μm_eV": 1.73, "direct_absorption_at_589_nm_per_μm": 40, "efficiency_of_an_ideal_solar_cell_0.5_μm_thick_by_direct_absorption_percent": 23.3}, "ground_state": {"method": "r²SCAN+rVV10", "program": "dft", "energy_above_hull_meV_per_atom": 0, "magnetic_order": "none"}, "notes_on_the_results": {"notes": ["Every transition is moved up by 0.42 eV, which makes the least direct gap 0.84 eV, as in HSE06. The band gap in HSE06 is 0.82 eV, and without phonons nothing is absorbed between the two.", "The transition across r²SCAN+rVV10's least direct gap, at a point near k = (0.25, 0, 0), is weak: its Kane energy 2|p|²/m is 0.03 eV, as a mean over polarisations (0.00 along a, 0.00 along b and 0.10 along c). The first transition at that point whose mean Kane energy is 1 eV or more lies 0.90 eV higher.", "Some polarisation reaches 1 per μm at 0.91 eV, and at 1.15 eV all of them do, a spread of 0.24 eV. By axis, it is first reached at 1.03 eV along a, 1.15 eV along b and 0.91 eV along c.", "Up to 8 eV, the mean ε₂, smoothed, has peaks of 16 at 2.1 eV, 12 at 4.6 eV and 12 at 5.6 eV.", "Light of 589 nm lies above the direct gap, so the index there is the real part of a complex one, which we haven't tested and which can change fast with the wavelength. The mean index doesn't rise from 656 nm to 486, where it is 4.84 and 2.84, so it has no Abbe number.", "Sunlight (AM1.5G) offers 53.3 mA/cm² above the band gap of 0.82 eV, of which a film 500 nm thick on a mirror, with no reflection at its front, absorbs 47.5. With only the radiative loss of a perfect absorber with that gap, a film's efficiency would be 23.3%.", "The onsets share the error of HSE06's gap. In our tests on 27 semiconductors to which it gave under 1 eV, HSE06 missed the measured gap by 0.2 eV on average.", "The remaining notes are on the crystal's structure and ground state.", "In r²SCAN+rVV10, a gap as narrow as this crystal's is often half the real one, or less."]}, "run_times": {"this_property": ["HSE06 single point with band energies (20 atoms, 32 k-points, bands at 7 k-points): 40 s on 32 vCPUs (AMD EPYC).", "HSE06 single point (20 atoms, 32 k-points): 71 s on 32 vCPUs (AMD EPYC).", "r²SCAN+rVV10 single point with independent-particle optics, 2 runs (20 atoms, 72 k-points): 21 s (1 k-point for the optics, 45 empty bands) and 4.7 min (101 empty bands) on 16 vCPUs (AMD EPYC).", "Together these used 2.3 vCPU-hours."]}}